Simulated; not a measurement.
{"formula": "MgAl3", "space_group": "I4/mmm", "property": "Bader charges", "method": {"name": "r²SCAN, with Bader's analysis of the density", "program": "our DFT code", "known_error": "In our tests on over 100 crystals, our DFT code's and VASP's mean charges of an element differed by 0.01 e in the median, and by about 0.3 e at most, in perchlorates, where our DFT code's match a calculation with all the electrons."}, "notes": ["Sites are numbered by element in the order of the structure's list, and are given only where an element's atoms differ by 0.05 e or more.", "A Bader charge is not an oxidation state: in a salt it's usually smaller, and in an alloy it also counts how the atoms share the space.", "Our own script averages the atoms' charges, and gives any maximum of the density on a bond between two like atoms of a non-metal or metalloid to those atoms.", "Electrons between the atoms, as in an electride, count as an atom's unless the density has a maximum there."], "values": {"mean_charges_e": {"Mg": 1.55, "Al": -0.52}, "charges_of_unlike_sites_e": {"Al1": -0.44, "Al2": -0.55}, "mean_basin_volumes_Å3": {"Mg": 5.9, "Al": 21.1}}, "structure": {"cell": {"a": 4.095, "c": 8.27}, "sites": [["Mg", "2a", 0, 0, 0], ["Al", "2b", 0, 0, 0.5], ["Al", "4d", 0, 0.5, 0.25]], "relaxed_in": "r²SCAN", "starting_structure": "a calculated one from the Materials Project"}, "ground_state": {"method": "r²SCAN", "program": "our DFT code", "energy_above_hull_meV_per_atom": 28, "magnetic_order": "none"}, "notes_on_the_results": {"notes": ["The remaining notes are on the crystal's structure and ground state.", "Another structure of this formula, one built by analogy with a form of MgGa₃, in space group Pm-3m, lies 10 meV per atom below the crystal."]}, "run_times": {"this_property": ["Our DFT code, r²SCAN single point with Bader charges (4 atoms, 3,200 k-points): 9 s on 4 vCPUs (Intel Xeon)."]}}